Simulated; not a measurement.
{"material": "amorphous C₇₂Si₂₁H₇ at 1.979 g/cm³", "nominal_atomic_percent": {"C": 72.0, "H": 7.0, "Si": 21.0}, "how_its_cells_were_made": "Learned potentials (NEPs) cooled 6 melts of about 105 atoms (starting temperature 3700 to 4000 K) at 32 to 140 K/ps, at the stated density. Of several coolings of each, the amorphous one of lowest energy was annealed by the learned potential PET-MAD. The amorphous ones were 6 from NEP89. VASP, in r²SCAN+rVV10 without spin, then relaxed each glass's atoms at 0 K. Springs hindered gas molecules from forming while it was hot. The density is an input. So fast a quench leaves far more dangling bonds than a real film has, and the composition may really crystallise or unmix.", "cell": "Number 6 of 6. One cell's values scatter about the glass's.", "atoms_in_the_cell": {"C": 76, "H": 8, "Si": 22}, "structure": {"method": "A learned potential's quench, last relaxed in r²SCAN+rVV10 by our DFT code.", "cubic_cell_side_angstrom": 10.889, "positions_angstrom": {"C": [[5.39, 5.71, 3.03], [5.55, 6.58, 8.19], [5.42, 7.64, 0.38], [9.94, 3.84, 1.32], [9.94, 2.43, 1.08], [4.45, 2.82, 0.85], [10.29, 9.52, 5.0], [4.47, 1.84, 6.21], [2.62, 9.45, 3.34], [4.08, 8.79, 7.96], [5.44, 3.85, 5.66], [1.1, 5.76, 9.29], [9.96, 7.08, 8.52], [4.79, 4.48, 2.69], [2.73, 1.26, 0.08], [1.72, 2.56, 7.19], [8.5, 2.56, 4.4], [2.98, 6.73, 0.02], [2.08, 10.68, 5.97], [8.89, 9.09, 9.75], [5.44, 10.81, 8.17], [3.53, 1.06, 9.81], [1.3, 10.21, 3.09], [6.63, 10.16, 7.76], [4.39, 6.98, 10.52], [6.5, 4.26, 7.92], [8.8, 4.49, 0.63], [1.6, 0.39, 0.06], [2.82, 7.23, 6.55], [2.41, 5.92, 9.87], [4.23, 10.11, 8.38], [7.36, 8.47, 2.0], [9.46, 9.1, 3.93], [10.87, 8.7, 6.0], [10.05, 6.45, 4.16], [7.56, 4.72, 1.29], [5.38, 8.01, 7.58], [3.2, 2.19, 1.15], [3.24, 4.36, 8.15], [1.95, 3.79, 7.97], [4.5, 2.94, 5.2], [8.03, 0.78, 2.57], [6.32, 8.14, 1.13], [3.1, 0.1, 8.76], [0.9, 4.62, 8.46], [6.47, 5.72, 7.65], [6.99, 3.95, 9.26], [4.7, 1.76, 9.54], [7.9, 8.07, 7.67], [0.13, 6.87, 9.41], [5.48, 2.12, 7.16], [1.04, 2.94, 2.14], [0.2, 4.17, 2.09], [9.84, 3.32, 6.33], [0.23, 1.91, 1.61], [8.96, 3.53, 5.23], [3.0, 8.28, 2.7], [9.74, 6.19, 7.32], [9.84, 9.3, 10.72], [3.46, 5.42, 9.03], [6.2, 3.59, 10.36], [7.77, 7.48, 3.06], [5.07, 2.73, 10.45], [6.67, 8.8, 7.66], [6.0, 3.44, 6.93], [8.19, 1.67, 3.56], [9.73, 10.33, 0.93], [4.6, 6.26, 9.27], [8.94, 8.15, 8.63], [6.39, 4.15, 0.77], [9.3, 7.67, 3.45], [5.22, 3.79, 1.57], [1.82, 6.5, 5.91], [2.46, 2.77, 2.28], [5.41, 1.33, 8.36], [2.78, 8.28, 7.51]], "H": [[9.77, 7.67, 2.45], [4.06, 3.98, 7.57], [0.57, 9.39, 3.12], [7.98, 9.67, 9.8], [7.74, 1.17, 10.58], [5.72, 4.77, 5.17], [7.54, 10.74, 7.69], [7.19, 7.66, 3.99]], "Si": [[7.21, 5.69, 2.84], [8.69, 1.1, 0.83], [0.57, 5.79, 2.94], [0.63, 0.12, 4.8], [1.26, 9.42, 7.15], [10.09, 4.44, 7.79], [8.58, 5.31, 4.66], [10.85, 6.88, 5.89], [4.49, 7.75, 5.79], [7.97, 6.45, 6.73], [3.36, 9.75, 5.02], [2.35, 5.6, 4.38], [2.87, 1.14, 7.0], [1.5, 10.22, 9.41], [3.45, 3.64, 3.7], [0.55, 0.12, 1.52], [1.89, 7.4, 1.4], [8.6, 9.92, 2.46], [0.31, 2.18, 6.12], [4.15, 6.94, 3.62], [8.7, 4.3, 9.71], [0.55, 8.31, 10.55]]}}, "density": {"method": "It's an input.", "g_per_cm3": 1.98}, "pressure": {"method": "The static pressure at that density, in r²SCAN+rVV10 by our DFT code.", "known_error": "It was within 1.5 GPa of VASP's in 19 films. It depends on the quench, and isn't a prediction of a deposited film's stress.", "gpa": -3.3}, "thermal_conductivity": {"method": "Calculated by the harmonic theory of Allen and Feldman, in r²SCAN+rVV10 without spin, by our plane-wave PAW DFT code. That relaxed the cell's atoms again at its volume, to 0.003 eV/Å, and found its force constants by perturbation theory, at 500 eV and the k-point (¼, ¼, ¼). They were interpolated to 4×4×4 wavevectors. The long-ranged forces of the Born charges are left out in this cell, where the filled and empty levels at that k-point, which may be a defect's, lie within 0.5 eV, and the levels there are smeared by 0.05 eV. A mode's diffusivity sums its couplings to the others by the heat flux, and we gave that sum's delta function a Gaussian's standard deviation of 2 meV, which is four spacings of the lower half of the modes. The modes have Bose–Einstein statistics, and the structure is frozen at every temperature. Anharmonicity, the long free paths of sound waves, any electrons' heat and a film's interfaces are left out.", "known_error": "It failed its check, and can read far too low. For 17 films of silicon nitride, silicon and carbon at room temperature, it gave a median 0.7 of the measured value, and 0.4 to 1.0 for eight in ten. It told them apart no better than one constant does. Hydrogenated silicon came out at a third of the measured value, and a bulk diamond-like carbon at under a tenth. Three carbon films read 0.8 to 1.5 at room temperature, and 0.4 to 0.9 at 100 K.", "cautions": ["Some of these results are doubtful; see the notes after them."], "at_300_k_w_per_m_k": 0.973, "along_x_y_and_z_at_300_k_w_per_m_k": [1.02, 0.993, 0.909], "by_temperature_w_per_m_k": {"100 K": 0.39, "150 K": 0.607, "200 K": 0.769, "250 K": 0.886, "300 K": 0.973, "400 K": 1.09, "500 K": 1.16, "600 K": 1.2}, "notes_on_the_results": {"cautions": ["In this cell, halving or doubling the Gaussian changes the value at 100 K by 11%."]}}, "run_times": ["r²SCAN+rVV10 relaxation, perturbation theory and Allen–Feldman sums in our DFT code (106 atoms): 501 s on 16 vCPUs (AMD EPYC)."]}